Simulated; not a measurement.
{"formula": "CaGe(PO4)2", "space_group": "C2/c", "property": "shifts of the vibrations at Γ with pressure", "method": {"name": "harmonic modes at Γ, from force constants by perturbation theory in r²SCAN, in cells with 2% less and more volume, with the shape and atoms relaxed", "program": "The DFT code, with our own scripts for the modes and their slopes", "known_error": "In our tests on 14 insulators without moments, half of 62 measured slopes, all under 10 cm⁻¹ per GPa, were met within 0.4, and nine in ten within 1.1."}, "notes": ["A Grüneisen parameter is −d ln ν/d ln V, and a slope is that times the frequency over the bulk modulus, both at zero pressure and 0 K.", "In our tests, two codes' Grüneisen parameters differed by up to 0.15 for lines above 170 cm⁻¹, and mostly by up to 0.4 for those from 90 to 150, and none under 90 was compared. For a line near 90 cm⁻¹ that pressure softens fast, they were −5.9 and −4.4.", "Polar modes are taken at their transverse frequencies.", "The cell's angles change too, so the axes' changes needn't add up to the volume's.", "The remaining notes are on the crystal's structure and ground state.", "The gap in r²SCAN is typically 20 to 30% too narrow, by our tests."], "values": {"highest_mode_slope_cm-1_per_GPa": 4.6, "highest_mode_gruneisen_parameter": 0.31, "least_gruneisen_parameter_of_modes_from_50_cm-1": 0.18, "modes": [{"frequency_cm-1": 99, "symmetry": "Ag", "allowed_in": "Raman", "gruneisen_parameter": 0.2, "slope_cm-1_per_GPa": 0.2, "kinetic_energy_and_motion": "Ca 53%, O 43%"}, {"frequency_cm-1": 125, "symmetry": "Bu", "allowed_in": "infrared", "gruneisen_parameter": 0.7, "slope_cm-1_per_GPa": 1.0, "kinetic_energy_and_motion": "Ge 48%, O 36%, P 16%"}, {"frequency_cm-1": 132, "symmetry": "Bg", "allowed_in": "Raman", "gruneisen_parameter": 1.5, "slope_cm-1_per_GPa": 2.4, "kinetic_energy_and_motion": "O 76%, P 21%; shifts PO₄ groups"}, {"frequency_cm-1": 140, "symmetry": "Bu", "allowed_in": "infrared", "gruneisen_parameter": 2.0, "slope_cm-1_per_GPa": 3.3, "kinetic_energy_and_motion": "Ca 82%"}, {"frequency_cm-1": 143, "symmetry": "Au", "allowed_in": "infrared", "gruneisen_parameter": 3.3, "slope_cm-1_per_GPa": 5.8, "kinetic_energy_and_motion": "Ca 43%, O 29%, Ge 18%"}, {"frequency_cm-1": 151, "symmetry": "Au", "allowed_in": "infrared", "gruneisen_parameter": 0.6, "slope_cm-1_per_GPa": 1.2, "kinetic_energy_and_motion": "O 49%, Ca 27%, Ge 20%"}, {"frequency_cm-1": 159, "symmetry": "Bg", "allowed_in": "Raman", "gruneisen_parameter": 1.7, "slope_cm-1_per_GPa": 3.3, "kinetic_energy_and_motion": "O 75%, Ca 19%; turns PO₄ groups"}, {"frequency_cm-1": 177, "symmetry": "Au", "allowed_in": "infrared", "gruneisen_parameter": 1.34, "slope_cm-1_per_GPa": 2.9, "kinetic_energy_and_motion": "O 68%, Ge 18%; turns PO₄ groups"}, {"frequency_cm-1": 178, "symmetry": "Ag", "allowed_in": "Raman", "gruneisen_parameter": 2.48, "slope_cm-1_per_GPa": 5.4, "kinetic_energy_and_motion": "O 62%, Ca 28%"}, {"frequency_cm-1": 191, "symmetry": "Bg", "allowed_in": "Raman", "gruneisen_parameter": 1.24, "slope_cm-1_per_GPa": 2.9, "kinetic_energy_and_motion": "Ca 78%, O 21%"}, {"frequency_cm-1": 196, "symmetry": "Bu", "allowed_in": "infrared", "gruneisen_parameter": 0.68, "slope_cm-1_per_GPa": 1.6, "kinetic_energy_and_motion": "O 94%; turns PO₄ groups"}, {"frequency_cm-1": 197, "symmetry": "Ag", "allowed_in": "Raman", "gruneisen_parameter": 2.01, "slope_cm-1_per_GPa": 4.8, "kinetic_energy_and_motion": "O 65%, P 18%, Ca 17%"}, {"frequency_cm-1": 213, "symmetry": "Bu", "allowed_in": "infrared", "gruneisen_parameter": 1.82, "slope_cm-1_per_GPa": 4.7, "kinetic_energy_and_motion": "O 48%, Ca 37%"}, {"frequency_cm-1": 214, "symmetry": "Bg", "allowed_in": "Raman", "gruneisen_parameter": 3.28, "slope_cm-1_per_GPa": 8.5, "kinetic_energy_and_motion": "Ca 83%"}, {"frequency_cm-1": 219, "symmetry": "Au", "allowed_in": "infrared", "gruneisen_parameter": 0.67, "slope_cm-1_per_GPa": 1.8, "kinetic_energy_and_motion": "O 59%, P 26%"}, {"frequency_cm-1": 219, "symmetry": "Ag", "allowed_in": "Raman", "gruneisen_parameter": 1.65, "slope_cm-1_per_GPa": 4.4, "kinetic_energy_and_motion": "O 78%, P 21%; shifts PO₄ groups"}, {"frequency_cm-1": 243, "symmetry": "Bg", "allowed_in": "Raman", "gruneisen_parameter": 1.35, "slope_cm-1_per_GPa": 4.0, "kinetic_energy_and_motion": "O 67%, P 25%; shifts PO₄ groups"}, {"frequency_cm-1": 249, "symmetry": "Au", "allowed_in": "infrared", "gruneisen_parameter": 0.35, "slope_cm-1_per_GPa": 1.1, "kinetic_energy_and_motion": "Ge 62%, O 34%"}, {"frequency_cm-1": 254, "symmetry": "Bu", "allowed_in": "infrared", "gruneisen_parameter": 3.02, "slope_cm-1_per_GPa": 9.4, "kinetic_energy_and_motion": "O 47%, Ca 42%"}, {"frequency_cm-1": 262, "symmetry": "Au", "allowed_in": "infrared", "gruneisen_parameter": 0.48, "slope_cm-1_per_GPa": 1.5, "kinetic_energy_and_motion": "O 89%; turns PO₄ groups"}, {"frequency_cm-1": 269, "symmetry": "Ag", "allowed_in": "Raman", "gruneisen_parameter": 0.94, "slope_cm-1_per_GPa": 3.1, "kinetic_energy_and_motion": "O 78%, P 22%; shifts PO₄ groups"}, {"frequency_cm-1": 286, "symmetry": "Bg", "allowed_in": "Raman", "gruneisen_parameter": 1.2, "slope_cm-1_per_GPa": 4.2, "kinetic_energy_and_motion": "O 79%, P 18%"}, {"frequency_cm-1": 292, "symmetry": "Ag", "allowed_in": "Raman", "gruneisen_parameter": 0.44, "slope_cm-1_per_GPa": 1.6, "kinetic_energy_and_motion": "O 99%; turns PO₄ groups"}, {"frequency_cm-1": 295, "symmetry": "Bu", "allowed_in": "infrared", "gruneisen_parameter": 0.88, "slope_cm-1_per_GPa": 3.2, "kinetic_energy_and_motion": "O 55%, Ge 41%"}, {"frequency_cm-1": 303, "symmetry": "Au", "allowed_in": "infrared", "gruneisen_parameter": 0.89, "slope_cm-1_per_GPa": 3.3, "kinetic_energy_and_motion": "O 54%, Ge 42%"}, {"frequency_cm-1": 318, "symmetry": "Bu", "allowed_in": "infrared", "gruneisen_parameter": 0.52, "slope_cm-1_per_GPa": 2.0, "kinetic_energy_and_motion": "Ge 55%, O 32%"}, {"frequency_cm-1": 318, "symmetry": "Au", "allowed_in": "infrared", "gruneisen_parameter": 0.66, "slope_cm-1_per_GPa": 2.6, "kinetic_energy_and_motion": "Ge 44%, O 44%"}, {"frequency_cm-1": 321, "symmetry": "Bg", "allowed_in": "Raman", "gruneisen_parameter": 1.37, "slope_cm-1_per_GPa": 5.4, "kinetic_energy_and_motion": "O 88%; turns PO₄ groups"}, {"frequency_cm-1": 335, "symmetry": "Bu", "allowed_in": "infrared", "gruneisen_parameter": 1.1, "slope_cm-1_per_GPa": 4.5, "kinetic_energy_and_motion": "O 81%; turns PO₄ groups"}, {"frequency_cm-1": 341, "symmetry": "Bg", "allowed_in": "Raman", "gruneisen_parameter": 0.39, "slope_cm-1_per_GPa": 1.6, "kinetic_energy_and_motion": "O 85%"}, {"frequency_cm-1": 385, "symmetry": "Au", "allowed_in": "infrared", "gruneisen_parameter": 0.5, "slope_cm-1_per_GPa": 2.3, "kinetic_energy_and_motion": "O 76%"}, {"frequency_cm-1": 402, "symmetry": "Ag", "allowed_in": "Raman", "gruneisen_parameter": 0.9, "slope_cm-1_per_GPa": 4.4, "kinetic_energy_and_motion": "O 81%, P 19%"}, {"frequency_cm-1": 429, "symmetry": "Bu", "allowed_in": "infrared", "gruneisen_parameter": 0.38, "slope_cm-1_per_GPa": 2.0, "kinetic_energy_and_motion": "O 65%, Ge 28%; bends PO₄ groups"}, {"frequency_cm-1": 436, "symmetry": "Ag", "allowed_in": "Raman", "gruneisen_parameter": 0.58, "slope_cm-1_per_GPa": 3.1, "kinetic_energy_and_motion": "O 95%; bends PO₄ groups"}, {"frequency_cm-1": 440, "symmetry": "Bg", "allowed_in": "Raman", "gruneisen_parameter": 0.63, "slope_cm-1_per_GPa": 3.4, "kinetic_energy_and_motion": "O 92%; bends PO₄ groups"}, {"frequency_cm-1": 454, "symmetry": "Bu", "allowed_in": "infrared", "gruneisen_parameter": 0.8, "slope_cm-1_per_GPa": 4.4, "kinetic_energy_and_motion": "O 70%, Ge 24%"}, {"frequency_cm-1": 465, "symmetry": "Au", "allowed_in": "infrared", "gruneisen_parameter": 0.71, "slope_cm-1_per_GPa": 4.0, "kinetic_energy_and_motion": "O 89%; bends PO₄ groups"}, {"frequency_cm-1": 468, "symmetry": "Ag", "allowed_in": "Raman", "gruneisen_parameter": 0.64, "slope_cm-1_per_GPa": 3.6, "kinetic_energy_and_motion": "O 97%; bends PO₄ groups"}, {"frequency_cm-1": 502, "symmetry": "Bg", "allowed_in": "Raman", "gruneisen_parameter": 0.69, "slope_cm-1_per_GPa": 4.2, "kinetic_energy_and_motion": "O 99%; bends PO₄ groups"}, {"frequency_cm-1": 508, "symmetry": "Au", "allowed_in": "infrared", "gruneisen_parameter": 0.64, "slope_cm-1_per_GPa": 4.0, "kinetic_energy_and_motion": "O 81%; bends PO₄ groups"}, {"frequency_cm-1": 518, "symmetry": "Bu", "allowed_in": "infrared", "gruneisen_parameter": 0.74, "slope_cm-1_per_GPa": 4.7, "kinetic_energy_and_motion": "O 92%; bends PO₄ groups"}, {"frequency_cm-1": 546, "symmetry": "Ag", "allowed_in": "Raman", "gruneisen_parameter": 0.22, "slope_cm-1_per_GPa": 1.4, "kinetic_energy_and_motion": "O 70%, P 30%; bends PO₄ groups"}, {"frequency_cm-1": 548, "symmetry": "Bu", "allowed_in": "infrared", "gruneisen_parameter": 0.31, "slope_cm-1_per_GPa": 2.1, "kinetic_energy_and_motion": "O 76%, P 24%; bends PO₄ groups"}, {"frequency_cm-1": 549, "symmetry": "Au", "allowed_in": "infrared", "gruneisen_parameter": 0.42, "slope_cm-1_per_GPa": 2.8, "kinetic_energy_and_motion": "O 77%; bends PO₄ groups"}, {"frequency_cm-1": 565, "symmetry": "Bg", "allowed_in": "Raman", "gruneisen_parameter": 0.32, "slope_cm-1_per_GPa": 2.2, "kinetic_energy_and_motion": "O 71%, P 28%; bends PO₄ groups"}, {"frequency_cm-1": 570, "symmetry": "Ag", "allowed_in": "Raman", "gruneisen_parameter": 0.22, "slope_cm-1_per_GPa": 1.5, "kinetic_energy_and_motion": "O 71%, P 29%; bends PO₄ groups"}, {"frequency_cm-1": 581, "symmetry": "Au", "allowed_in": "infrared", "gruneisen_parameter": 0.34, "slope_cm-1_per_GPa": 2.4, "kinetic_energy_and_motion": "O 64%, P 29%; bends PO₄ groups"}, {"frequency_cm-1": 582, "symmetry": "Bg", "allowed_in": "Raman", "gruneisen_parameter": 0.25, "slope_cm-1_per_GPa": 1.8, "kinetic_energy_and_motion": "O 78%, P 21%; bends PO₄ groups"}, {"frequency_cm-1": 584, "symmetry": "Bu", "allowed_in": "infrared", "gruneisen_parameter": 0.34, "slope_cm-1_per_GPa": 2.4, "kinetic_energy_and_motion": "O 65%, P 27%; bends PO₄ groups"}, {"frequency_cm-1": 651, "symmetry": "Bg", "allowed_in": "Raman", "gruneisen_parameter": 0.4, "slope_cm-1_per_GPa": 3.2, "kinetic_energy_and_motion": "O 68%, P 31%; bends PO₄ groups"}, {"frequency_cm-1": 672, "symmetry": "Bu", "allowed_in": "infrared", "gruneisen_parameter": 0.37, "slope_cm-1_per_GPa": 3.0, "kinetic_energy_and_motion": "O 63%, P 29%; bends PO₄ groups"}, {"frequency_cm-1": 675, "symmetry": "Ag", "allowed_in": "Raman", "gruneisen_parameter": 0.47, "slope_cm-1_per_GPa": 3.9, "kinetic_energy_and_motion": "O 82%, P 18%; bends PO₄ groups"}, {"frequency_cm-1": 707, "symmetry": "Au", "allowed_in": "infrared", "gruneisen_parameter": 0.44, "slope_cm-1_per_GPa": 3.8, "kinetic_energy_and_motion": "O 67%, P 20%; bends PO₄ groups"}, {"frequency_cm-1": 917, "symmetry": "Bg", "allowed_in": "Raman", "gruneisen_parameter": 0.48, "slope_cm-1_per_GPa": 5.4, "kinetic_energy_and_motion": "O 62%, P 38%; stretches P–O antisymmetrically"}, {"frequency_cm-1": 923, "symmetry": "Ag", "allowed_in": "Raman", "gruneisen_parameter": 0.48, "slope_cm-1_per_GPa": 5.4, "kinetic_energy_and_motion": "O 60%, P 40%; stretches P–O antisymmetrically"}, {"frequency_cm-1": 944, "symmetry": "Au", "allowed_in": "infrared", "gruneisen_parameter": 0.42, "slope_cm-1_per_GPa": 4.8, "kinetic_energy_and_motion": "O 60%, P 39%; stretches P–O antisymmetrically"}, {"frequency_cm-1": 949, "symmetry": "Bu", "allowed_in": "infrared", "gruneisen_parameter": 0.44, "slope_cm-1_per_GPa": 5.1, "kinetic_energy_and_motion": "O 60%, P 40%; stretches P–O antisymmetrically"}, {"frequency_cm-1": 963, "symmetry": "Ag", "allowed_in": "Raman", "gruneisen_parameter": 0.36, "slope_cm-1_per_GPa": 4.2, "kinetic_energy_and_motion": "O 74%, P 26%; stretches P–O"}, {"frequency_cm-1": 971, "symmetry": "Bu", "allowed_in": "infrared", "gruneisen_parameter": 0.38, "slope_cm-1_per_GPa": 4.4, "kinetic_energy_and_motion": "O 84%, P 15%; stretches P–O"}, {"frequency_cm-1": 988, "symmetry": "Bg", "allowed_in": "Raman", "gruneisen_parameter": 0.33, "slope_cm-1_per_GPa": 4.0, "kinetic_energy_and_motion": "O 97%; stretches P–O symmetrically"}, {"frequency_cm-1": 998, "symmetry": "Au", "allowed_in": "infrared", "gruneisen_parameter": 0.36, "slope_cm-1_per_GPa": 4.4, "kinetic_energy_and_motion": "O 90%; stretches P–O"}, {"frequency_cm-1": 1055, "symmetry": "Ag", "allowed_in": "Raman", "gruneisen_parameter": 0.18, "slope_cm-1_per_GPa": 2.3, "kinetic_energy_and_motion": "O 89%; stretches P–O"}, {"frequency_cm-1": 1079, "symmetry": "Au", "allowed_in": "infrared", "gruneisen_parameter": 0.19, "slope_cm-1_per_GPa": 2.5, "kinetic_energy_and_motion": "O 71%, P 29%; stretches P–O antisymmetrically"}, {"frequency_cm-1": 1081, "symmetry": "Bu", "allowed_in": "infrared", "gruneisen_parameter": 0.18, "slope_cm-1_per_GPa": 2.4, "kinetic_energy_and_motion": "O 80%, P 19%; stretches P–O"}, {"frequency_cm-1": 1144, "symmetry": "Bu", "allowed_in": "infrared", "gruneisen_parameter": 0.32, "slope_cm-1_per_GPa": 4.4, "kinetic_energy_and_motion": "O 60%, P 40%; stretches P–O antisymmetrically"}, {"frequency_cm-1": 1159, "symmetry": "Au", "allowed_in": "infrared", "gruneisen_parameter": 0.33, "slope_cm-1_per_GPa": 4.7, "kinetic_energy_and_motion": "O 57%, P 43%; stretches P–O antisymmetrically"}, {"frequency_cm-1": 1168, "symmetry": "Bg", "allowed_in": "Raman", "gruneisen_parameter": 0.25, "slope_cm-1_per_GPa": 3.5, "kinetic_energy_and_motion": "O 65%, P 35%; stretches P–O antisymmetrically"}, {"frequency_cm-1": 1179, "symmetry": "Bg", "allowed_in": "Raman", "gruneisen_parameter": 0.19, "slope_cm-1_per_GPa": 2.7, "kinetic_energy_and_motion": "O 63%, P 37%; stretches P–O antisymmetrically"}, {"frequency_cm-1": 1217, "symmetry": "Ag", "allowed_in": "Raman", "gruneisen_parameter": 0.31, "slope_cm-1_per_GPa": 4.6, "kinetic_energy_and_motion": "O 57%, P 43%; stretches P–O antisymmetrically"}], "bulk_modulus_GPa": 82, "percent_change_of_axes_for_1_percent_of_volume": {"a": 0.62, "b": 0.07, "c": 0.39}}, "structure": {"cell": {"a": 15.698, "b": 5.082, "c": 7.781, "beta": 116.88}, "sites": [["Ca", "4e", 0, 0.6701, 0.25], ["Ge", "4c", 0.25, 0.25, 0], ["P", "8f", 0.1423, 0.2364, 0.256], ["O", "8f", 0.0444, 0.2777, 0.0925], ["O", "8f", 0.1432, 0.0296, 0.8577], ["O", "8f", 0.1611, 0.4659, 0.4027], ["O", "8f", 0.2258, 0.2289, 0.2067]], "relaxed_in": "r²SCAN", "starting_structure": "a measured one from the Crystallography Open Database"}, "ground_state": {"method": "r²SCAN", "program": "dft", "energy_above_hull_meV_per_atom": 0, "magnetic_order": "none"}, "notes_on_the_results": {"notes": ["A separate calculation of its harmonic spectrum, by frozen waves, found no imaginary mode at its own wavevectors."]}, "run_times": {"this_property": ["r²SCAN relaxation in a fixed cell, 7 runs (24 atoms, 135 k-points): from 14 s (2 steps) to 33 s (5 steps) on 16 vCPUs (AMD EPYC), summing to 2.6 min.", "r²SCAN DFPT Γ-point phonons with their ground state, 3 runs (24 atoms, 36 k-points): 22 to 40 s each on 16 vCPUs (AMD EPYC), summing to 1.7 min.", "Together these used 70 vCPU-minutes."]}}